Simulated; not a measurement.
{"title": "The residual resistivity of NiSi (MnP type) with vacancies on sites of Si, 12.0 for each 100 of all its sites, which is 24% of its Si sites", "composition, at.%": {"Ni": 56.8, "Si": 43.2}, "the perfect crystal": "NiSi (MnP type), Pnma (62)", "series": ["The residual resistivity of NiSi (MnP type) with vacancies on sites of Si", "The residual resistivity of NiSi (MnP type) with defects, about 12 for each 100 of all the crystal's sites", "The residual resistivity of silicides with vacancies on sites of Si, about 12 for each 100 of all the crystal's sites"], "method": "The Kubo–Greenwood formula, summed by our own script on the levels and velocities of plane-wave PAW DFT in VASP 6.6.1, in r²SCAN, PBEsol and LDA, all on structures that PBEsol relaxed at 400 eV on 2×2×2 k-points. Each method has one self-consistent run on each cell, on 8 other inequivalent k-points, at 400 eV, with a Gaussian smearing of 0.1 eV and the PBE PAW datasets Si and Ni. These cells have no spin, since PBEsol, begun with parallel moments, had kept none over 0.15 μB by the end of its relaxation, though its iterations can lose weak ones. A periodic cell conducts perfectly by itself, so each one's conductivity, as a mean over directions, was summed with an added scattering rate η of 0.1 to 0.5 eV (a Lorentzian's half width), and fitted to 1/(ρ + aη) + cη. The result is the cells' mean ρ, and the extrapolation is our own. The atoms are at rest, so it leaves out phonons, as well as grain boundaries, surfaces, spin–orbit coupling and localisation beyond the cell.", "structures found by": "Three supercells of different shapes each had 96 Ni and 96 Si sites. In each, 23 random Si atoms were taken out. Each cell was shaken and relaxed on the learned potential PET-MAD, and PBEsol then relaxed its atoms and its cell. The disorder is frozen in, and wasn't annealed. We didn't calculate whether the crystal would hold so much, or would hold it in this form, so a real film may instead have other defects, clusters or a second phase.", "our tests": "We compared about 680 of our results with about 3 defects for each 100 sites, in PBEsol, with the dilute limit by another method and program, which they needn't match exactly. In hosts with ample carriers, about 530 defects with no spin gave a median of 0.99 times that limit, with four fifths between 0.78 and 1.22 times, and all between 0.3 and 2.5. Another 70 weak scatterers, whose limit is under 5 µΩ·cm, gave 0.8 to 2.3 times, and 34 that were run with spin 0.2 to 1.9. In semimetals and other hosts with few carriers, 46 gave 0.1 to 3.3 times. That leaves out the cases that we call unresolved and ten whose guests lay in another place, and no larger amount was compared. The functionals share these errors, so their spread is no bound on them.", "lab check": "This method narrowly passed its lab check on crystals. r²SCAN (or PBEsol, for three with moments) was off by a factor of 1.32 on average, where our limit for passing is 1.35, against the measured residual resistivities of 21 crystals with 2 to 26% of vacancies or solutes. It gave 0.6 to 1.3 times the measured value, but 3.5 times for one nitride whose perfect crystal is unstable. It put in the right order all ten pairs that differ only in amount, and whose measured values differ by over 20%. None had interstitials or exchanged atoms, and none was of NiAl, TiN, Ru, Mo, Rh or Ir.", "doubts": ["Some of these results are doubtful; see the notes after them."], "results": {"r²SCAN": {"the residual resistivity, in µΩ·cm": 157, "the same from each cell alone, µΩ·cm": [162, 142, 166], "the same from η of 0.2 to 0.6 eV, µΩ·cm": 158, "states at the Fermi level, per eV and atom": 0.36, "the perfect crystal's states there": 0.26}, "PBEsol": {"the residual resistivity, in µΩ·cm": 151, "the same from each cell alone, µΩ·cm": [156, 137, 159], "the same from η of 0.2 to 0.6 eV, µΩ·cm": 152, "states at the Fermi level, per eV and atom": 0.38, "the perfect crystal's states there": 0.27}, "LDA": {"the residual resistivity, in µΩ·cm": 148, "the same from each cell alone, µΩ·cm": [153, 135, 157], "the same from η of 0.2 to 0.6 eV, µΩ·cm": 150, "states at the Fermi level, per eV and atom": 0.38, "the perfect crystal's states there": 0.27}}, "the methods' range, as % of their mean": 6, "the resistivity over the number of defects for each 100 of all the sites, µΩ·cm": {"r²SCAN": 13, "PBEsol": 13, "LDA": 12}, "each element's rough share of the states at the Fermi level within the atoms' spheres, in r²SCAN, %": {"Ni": 88, "Si": 12}, "the relaxed cells, in PBEsol": {"density, g/cm³": 6.57, "the perfect crystal's density, g/cm³": 6.09, "swelling over the perfect crystal with as many sites, % by volume (unsure by 0.5 points or more)": -14.6, "the largest principal strain of any cell against the perfect crystal, at equal volumes, % (unsure by up to 2 points)": 11.6, "rms move of the atoms from their sites, Å": 1.0, "shortest and typical distance from an atom of the first element to the nearest of the second, Å": {"Si–Si": [2.34, 2.57], "Si–Ni": [2.15, 2.26], "Ni–Ni": [2.33, 2.49]}}, "the first cell": {"vectors, Å": [[-0.454, 5.522, -10.945], [-9.633, -5.497, -5.879], [-10.224, 6.565, 5.682]], "atoms, Å": [["Si", -14.83, 2.56, -5.5], ["Si", -13.42, 3.1, -2.05], ["Si", -11.56, 2.23, 1.14], ["Si", -12.21, 7.99, -7.1], ["Si", -11.71, 4.2, -8.6], ["Si", -14.11, 4.34, -11.49], ["Si", -14.1, 5.03, -8.16], ["Si", -11.44, 4.67, -5.15], ["Si", -16.31, 4.9, -5.17], ["Si", -13.79, 5.55, -1.56], ["Si", -11.16, 5.69, -0.72], ["Si", -10.91, 2.6, -2.86], ["Si", -14.41, 3.87, 1.29], ["Si", -3.2, -0.37, -2.57], ["Si", -10.71, 6.26, 3.84], ["Si", -14.58, 6.54, -4.42], ["Si", -3.49, 2.33, -8.24], ["Si", -10.94, 9.09, -0.97], ["Si", -12.08, 6.89, -3.47], ["Si", -9.94, -1.31, -5.61], ["Si", -7.98, -0.39, -2.12], ["Si", -5.69, -0.1, -0.99], ["Si", -6.63, -2.36, -3.2], ["Si", -8.56, 2.3, -7.8], ["Si", -6.74, 0.67, -8.44], ["Si", -8.56, 3.03, -5.22], ["Si", -6.89, 1.23, -3.89], ["Si", -8.62, 1.97, 0.22], ["Si", -6.42, 8.09, -6.15], ["Si", -6.99, 6.69, -8.31], ["Si", -9.54, 3.61, -10.66], ["Si", -9.26, 5.39, -8.15], ["Si", -6.99, 3.71, -9.11], ["Si", -8.62, 5.35, -2.12], ["Si", -6.11, 5.72, -0.55], ["Si", -6.4, 3.57, -2.91], ["Si", -9.03, 4.02, 1.53], ["Si", -16.86, 5.11, -11.96], ["Si", -6.57, 4.05, 1.57], ["Si", -9.58, 6.47, -4.48], ["Si", -6.96, 6.91, -3.49], ["Si", -9.41, 7.4, 0.23], ["Si", -17.44, 3.69, -2.59], ["Si", -16.27, 2.05, 0.09], ["Si", -16.77, 1.26, -2.88], ["Si", -9.79, 10.24, -5.4], ["Si", -18.87, 5.86, -7.97], ["Si", -17.53, 3.56, -8.54], ["Si", -4.41, 1.36, -4.85], ["Si", -1.38, 1.07, -3.78], ["Si", -4.01, 1.7, -0.14], ["Si", -11.88, 1.67, -14.28], ["Si", -4.4, 3.79, -10.82], ["Si", -3.94, 5.36, -8.13], ["Si", -10.88, 1.21, -10.94], ["Si", -1.9, 3.63, -9.74], ["Si", -3.91, 4.37, -5.69], ["Si", -13.85, -0.38, -8.05], ["Si", -11.56, -2.08, -9.06], ["Si", -13.64, -1.33, -4.73], ["Si", -13.01, 0.41, -2.8], ["Si", -11.62, 4.98, -11.89], ["Si", -10.16, -0.8, -3.16], ["Si", -14.22, 1.92, -10.55], ["Si", -11.17, 2.16, -5.35], ["Si", -12.12, 1.53, -7.68], ["Si", -9.96, -3.96, -5.93], ["Si", -8.65, 1.88, -12.62], ["Si", -5.9, 1.71, -11.58], ["Si", -16.33, 6.83, -8.42], ["Si", -9.41, -0.68, -11.23], ["Si", -8.46, -0.7, -7.38], ["Si", -6.06, -0.84, -5.97], ["Ni", -14.79, 1.21, -1.6], ["Ni", -12.97, 2.29, -4.13], ["Ni", -8.7, 3.2, -2.86], ["Ni", -12.02, 1.62, -1.05], ["Ni", -15.25, 6.31, -6.58], ["Ni", -12.39, 4.1, 2.3], ["Ni", -10.07, 7.57, -8.53], ["Ni", -12.97, 6.11, -6.06], ["Ni", -15.72, 3.83, -7.13], ["Ni", -12.86, 5.56, -10.0], ["Ni", -10.44, 5.75, -10.08], ["Ni", -12.97, 3.5, -6.6], ["Ni", -15.32, 3.79, -0.87], ["Ni", -13.23, 4.8, -3.73], ["Ni", -10.7, 4.95, -2.98], ["Ni", -12.61, 3.95, -0.17], ["Ni", -5.06, 3.32, -12.99], ["Ni", -13.01, 6.19, 0.8], ["Ni", -10.53, 5.62, 1.44], ["Ni", -12.75, 10.32, -6.32], ["Ni", -4.98, 0.97, -7.05], ["Ni", -13.38, 8.37, -4.86], ["Ni", -10.97, 8.26, -5.12], ["Ni", -12.61, 7.42, -1.29], ["Ni", -10.71, 2.93, -12.57], ["Ni", -7.81, -0.82, -4.39], ["Ni", -5.21, -0.58, -3.84], ["Ni", -7.4, 3.53, -11.79], ["Ni", -10.07, 0.83, -6.76], ["Ni", -7.95, 1.77, -10.06], ["Ni", -5.36, 2.12, -9.45], ["Ni", -7.5, 1.04, -6.2], ["Ni", -9.63, 1.07, -1.65], ["Ni", -6.08, 3.01, -5.21], ["Ni", -4.13, 3.37, -3.61], ["Ni", -7.14, 1.65, -1.65], ["Ni", -10.6, 6.25, -6.54], ["Ni", -6.22, 2.03, 0.62], ["Ni", -4.68, 7.53, -8.65], ["Ni", -8.15, 6.56, -6.39], ["Ni", -10.3, 3.64, -6.89], ["Ni", -8.01, 5.4, -10.26], ["Ni", -5.5, 5.41, -9.73], ["Ni", -7.69, 4.22, -6.96], ["Ni", -10.17, 3.58, -0.75], ["Ni", -7.74, 4.99, -4.38], ["Ni", -5.36, 5.38, -4.12], ["Ni", -7.61, 3.91, -0.6], ["Ni", -10.6, 9.61, -7.39], ["Ni", -7.84, 5.87, 0.96], ["Ni", -14.99, 0.6, -4.16], ["Ni", -8.13, 8.9, -7.46], ["Ni", -10.13, 7.23, -2.1], ["Ni", -8.36, 8.47, -4.82], ["Ni", -15.61, 3.55, -9.75], ["Ni", -7.63, 7.23, -1.28], ["Ni", -18.89, 1.99, -3.31], ["Ni", -17.07, 2.82, -4.86], ["Ni", -15.27, 3.0, -3.29], ["Ni", -18.3, 1.35, -0.93], ["Ni", -10.08, 9.55, -3.1], ["Ni", -17.69, 5.46, -9.93], ["Ni", -15.24, 5.92, -10.22], ["Ni", -18.29, 4.14, -6.52], ["Ni", -4.73, 1.38, -2.32], ["Ni", -2.49, 2.55, -5.22], ["Ni", -9.66, -2.69, -10.3], ["Ni", -2.15, 1.47, -1.59], ["Ni", -5.62, 5.96, -6.54], ["Ni", -11.81, -2.68, -5.19], ["Ni", -9.42, -2.85, -3.97], ["Ni", -12.79, 1.06, -12.21], ["Ni", -5.27, 3.65, -7.52], ["Ni", -2.87, 5.74, -10.23], ["Ni", -10.04, -0.12, -15.41], ["Ni", -2.26, 4.03, -7.43], ["Ni", -5.15, 3.54, -0.95], ["Ni", -12.6, 0.55, -9.68], ["Ni", -10.17, -0.27, -9.12], ["Ni", -11.81, -0.95, -7.13], ["Ni", -14.81, -1.26, -2.5], ["Ni", -11.66, -0.05, -4.72], ["Ni", -9.41, 1.15, -4.25], ["Ni", -12.33, -1.73, -2.66], ["Ni", -14.62, 1.78, -8.09], ["Ni", -12.25, 3.12, -10.63], ["Ni", -10.43, 2.2, -9.0], ["Ni", -13.51, 0.72, -6.08], ["Ni", -10.41, 0.52, -13.01], ["Ni", -7.99, 1.22, -14.82], ["Ni", -14.02, 7.43, -8.48], ["Ni", -7.39, 0.03, -11.93], ["Ni", -9.69, -2.55, -7.74], ["Ni", -7.82, -1.03, -9.54], ["Ni", -15.68, 5.35, -2.85], ["Ni", -7.76, -2.69, -6.05]]}, "notes_on_the_results": {"doubts": ["In the relaxation up to 78% of a cell's atoms on sites moved by over 0.6 Å, so the lattice has partly rebuilt itself, and the name says only how it began.", "A cell changed its shape by 12%, which a film's surroundings might not allow."]}, "run_times": ["relaxations with the learned potential PET-MAD, and not DFT, 4 runs (169 to 192 atoms): 35 to 407 s each on 4 vCPUs (AMD EPYC).", "PBEsol test for moments, in VASP, 4 runs (169 to 192 atoms): 892 to 1,405 s each on 32 vCPUs (AMD EPYC).", "PBEsol relaxation, in VASP, 6 runs (169 to 192 atoms): 507 to 3,357 s each on 32 vCPUs (AMD EPYC).", "r²SCAN single point with optical matrix elements, in VASP, 6 runs (169 to 192 atoms): 1,381 to 2,597 s each on 32 vCPUs (AMD EPYC, Intel Xeon).", "PBEsol single point with optical matrix elements, in VASP, 6 runs (169 to 192 atoms): 1,009 to 1,924 s each on 32 vCPUs (AMD EPYC, Intel Xeon).", "LDA single point with optical matrix elements, in VASP, 6 runs (169 to 192 atoms): 884 to 1,839 s each on 32 vCPUs (AMD EPYC, Intel Xeon)."]}